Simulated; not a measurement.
{"formula": "LaNbO4", "space_group": "C2/c", "property": "point defect", "of": {"defect": "interstitial H"}, "method": {"name": "DD-RSH-CAM supercell at one k-point, with the atoms held where r²SCAN left them after a search in PBEsol, and corrected for its size", "program": "VASP 6.6.1, with our DFT code for the band gap and the permittivities, and pydefect 0.10.1 for the correction", "known_error": "Hydrogen's levels were 0.13 eV from measured ones on average in eight semiconductors, though in wide gaps it came out deep where a shallow state is also seen."}, "notes": ["Charges from +1 to −1 were calculated, in a supercell of 60 atoms whose images lie 10.3 Å apart. There, at one mean-value k-point, away from Γ, VASP relaxed twelve defect structures with PBEsol, and then, with r²SCAN, the best at each charge that the defect held. A relaxation stops, often at its first step in the second functional, once it is predicted to gain under 4 meV more in the first or 8 meV in the second, and that gain is counted. One that runs out of steps may have up to 50 meV left. The size correction (after Kumagai and Oba) uses a static permittivity of 14 to 41 by axis.", "VASP then ran DD-RSH-CAM on three of the defect's structures and on the perfect cell, with the atoms held. Those are the states that were stable in r²SCAN or might become so, and the hybrid hasn't tested any other charge. The valence-band top is the perfect cell's highest level, moved by r²SCAN's step from its k-point to the true top, and the gap of 6.6 eV is DD-RSH-CAM's by our DFT code. DD-RSH-CAM's share of exact exchange falls from 100% at short range to 23% at long range, which is the inverse of the crystal's electronic permittivity, and is half way between at 0.3 Å. Where a band edge is made of d levels whose shell isn't full, DD-RSH-CAM's gap can be far too wide: by 1 to 3 eV in the monoxides from MnO to NiO (Liu et al., 2020, J. Phys.: Condens. Matter 32, 015502). In our tests it is 0.7 eV too wide in TiO₂, whose shell is empty, and in LiCoO₂, whose cobalt has no moment, it is 6.5 eV where HSE06 gives 4.2.", "Only its likeliest places were calculated, so a lower one may have been missed. Only the nearest neighbours are listed, so longer bonds may be left out.", "The remaining notes are on the crystal's structure and ground state.", "In a wide-gap oxide of Ti, V, Nb, Ta, Mo or W, the gap in r²SCAN is typically 0 to 15% below the measured edge of absorption, by our tests."], "caution": "Some of these results are doubtful; see the notes after them.", "structure": {"cell": {"a": 7.401, "b": 11.563, "c": 5.241, "beta": 131.53}, "sites": [["La", "4e", 0, 0.1287, 0.25], ["Nb", "4e", 0, 0.6069, 0.25], ["O", "8f", 0.1497, 0.2949, 0.6602], ["O", "8f", 0.2386, 0.4665, 0.179]], "relaxed_in": "r²SCAN", "starting_structure": "a measured one from the Crystallography Open Database"}, "values": {"host_band_gap_eV": 6.59, "stable_charges": [1, 0, -1], "transition_levels": [{"charges": "+1/0", "above_valence_band_eV": 4.87, "below_conduction_band_eV": 1.72}, {"charges": "0/-1", "above_valence_band_eV": 4.99, "below_conduction_band_eV": 1.59}]}, "ground_state": {"method": "r²SCAN", "program": "our DFT code", "energy_above_hull_meV_per_atom": 0, "magnetic_order": "none"}, "notes_on_the_results": {"notes": ["As the Fermi level rises through the gap, the defect's charge goes from +1 to 0, then −1. (+1/0) lies 4.87 eV above the valence-band top and 1.72 eV below the conduction-band bottom. (0/−1) lies 4.99 eV above the valence-band top and 1.59 eV below the conduction-band bottom.", "Counting from the valence-band top, the study from r²SCAN's energies, in HSE06's gap of 5.4 eV, has (+1/−1) at 3.93 eV. That puts (+1/−1) 1.43 eV below HSE06's conduction-band bottom.", "At a charge of +1, it has 1 O at 1.01 Å. At a charge of 0, with one unpaired electron and 90% of the atoms' spin on one Nb, it has 1 O at 1.00 Å. At a charge of −1, it has 1 Nb at 1.88 Å, 2 O at 2.17 to 2.24 Å and 1 La at 2.36 Å.", "At a charge of 0, DD-RSH-CAM leaves a force of 0.8 eV/Å, net of any in the perfect cell, on an atom, so that state might gain up to some tenths of an eV by relaxing.", "The charge 0 is stable by only 0.06 eV, which is within this method's error, so it may not be stable at all."]}, "run_times": {"this_property": ["Our DFT code, r²SCAN DFPT permittivity and Born charges with their ground state (12 atoms, 60 k-points, further k-points of its own for the field's response): 8 s on 16 vCPUs (AMD EPYC).", "Our DFT code, RPA@r²SCAN dielectric matrix at one q-point with its ground state (12 atoms, 4 k-points, 700 empty bands, 150 eV screening cutoff): 11 s on 16 vCPUs (AMD EPYC).", "Our DFT code, DD-RSH-CAM single point (12 atoms, 32 k-points): 34 s on 16 vCPUs (AMD EPYC).", "Our DFT code, DD-RSH-CAM's screened stand-in single point with band energies (12 atoms, 32 k-points, bands at 6 k-points): 52 s on 16 vCPUs (AMD EPYC).", "Our DFT code, r²SCAN single point (12 atoms, 60 k-points): 9 s on 4 vCPUs (AMD EPYC).", "Our DFT code, HSE06 single point with band energies (12 atoms, 32 k-points, bands at 6 k-points): 83 s on 16 vCPUs (AMD EPYC).", "Our DFT code, r²SCAN single point with band energies (12 atoms, 128 k-points, bands at 4 k-points): 12 s on 4 vCPUs (AMD EPYC).", "Our DFT code, r²SCAN DFPT Γ-point phonons, permittivity and Born charges with their ground state (12 atoms, 60 k-points, further k-points of its own for the field's response): 13 s on 16 vCPUs (AMD EPYC).", "Our DFT code, r²SCAN DFPT Γ-point phonons with their ground state (12 atoms, 224 k-points): 48 s on 16 vCPUs (Intel Xeon).", "pydefect, finite-size charge corrections, 14 runs: 2 s each on 4 vCPUs (AMD EPYC), summing to 28 s.", "Its runs, timed or not, include those on the perfect crystal, and the semilocal search for the defect's structures."]}}